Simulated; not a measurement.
{"formula": "Ca3ZrSi2O9", "space_group": "P2_1/c", "property": "the electronic and static permittivities, Born charges and optical vibrations at Γ", "method": {"name": "the dielectric response, starting from the crystal as relaxed in B3LYP", "program": "our DFT code", "run_in": "B3LYP", "as_run": ["Our DFT code calculated the response to a field and the vibrations at Γ by perturbation theory in B3LYP, for the relaxed crystal. The force constants come from a coarser k-mesh than usual, and are corrected by the change that r²SCAN shows between the two."], "by_quantity": ["birefringence: B3LYP, of the electrons alone, at long wavelengths; in size", "refractive index: B3LYP, of the electrons alone, at long wavelengths"], "in_general": "Perturbation theory gives the electronic permittivity and, except in most magnets, the Born charges. Where it can't take the ground state's functional, another stands in. Harmonic vibrations give the ions' part. Against measurements, r²SCAN's electronic permittivity was typically 5% off (HSE06's 2%), at worst 31% high or 66% low, and the top frequency 3%. Across 120 crystals, r²SCAN's static permittivity was typically 4% off below 20, and 21% above. Our DFT code gives the electrons' response and force constants. A repeat uses VASP. Our own scripts take slopes where runs give only forces or Berry phases, impose symmetry and sum rules, find the modes, and apply Gonze and Lee's formulas."}, "notes": ["Our DFT code calculated the response to a field and the vibrations at Γ by perturbation theory in B3LYP, for the relaxed crystal. The force constants come from a coarser k-mesh than usual, and are corrected by the change that r²SCAN shows between the two."], "values": {"electronic_permittivity": 2.97, "static_permittivity": 11.7, "refractive_index": 1.722, "birefringence": 0.029, "lowest_optical_vibration_at_Γ_in_cm⁻¹": 82, "highest_vibration_at_Γ_without_the_longitudinal_shift_in_cm⁻¹": 1036, "highest_vibration_at_Γ_with_the_longitudinal_shift_in_cm⁻¹": 1084}, "structure": {"cell": {"a": 7.409, "b": 10.316, "c": 10.495, "beta": 91.06}, "sites": [["Ca", "4e", 0.1188, 0.1762, 0.0897], ["Ca", "4e", 0.3654, 0.0763, 0.3852], ["Ca", "4e", 0.3724, 0.6961, 0.4012], ["Zr", "4e", 0.1235, 0.5622, 0.1162], ["Si", "4e", 0.1664, 0.6244, 0.6812], ["Si", "4e", 0.4031, 0.1349, 0.8109], ["O", "4e", 0.0835, 0.0021, 0.2505], ["O", "4e", 0.0951, 0.1093, 0.5094], ["O", "4e", 0.1084, 0.736, 0.2413], ["O", "4e", 0.1398, 0.6229, 0.5298], ["O", "4e", 0.3078, 0.4981, 0.2627], ["O", "4e", 0.3416, 0.6073, 0.0164], ["O", "4e", 0.3577, 0.2362, 0.2276], ["O", "4e", 0.3795, 0.1657, 0.9597], ["O", "4e", 0.3821, 0.6058, 0.7234]], "relaxed_in": "B3LYP", "starting_structure": "a measured one from the Crystallography Open Database"}, "notes_on_the_results": {"notes": ["Electronic permittivity ε∞, with the ions held: 2.91 along b, and from 2.97 to 3.01 in the plane of a and c, with a mean of 2.97. Well below the gap and above the vibrations, the mean gives a refractive index of 1.722, and the birefringence is 0.029.", "Born charges in e, as means over directions, with their range over an element's sites: Ca +2.35 to +2.46, Zr +4.73, Si +3.16, O −2.23 to −1.86.", "Static permittivity, with the ions free and the cell held: 11.6 along b, and from 10.4 to 13.2 in the plane of a and c, with a mean of 11.7. Of the 8.76 that the ions add to the mean, 1.19 comes from the vibration at 94 cm⁻¹ (kinetic energy 52% O, 33% Ca and 10% Si). The polar vibrations' mean frequency, weighted by what each adds and taken over inverse squares, is 170 cm⁻¹.", "Optical vibrations at Γ, without the longitudinal shift, run from 82 to 1036 cm⁻¹, and number 177. The lowest one's kinetic energy is 49% O, 36% Ca and 12% Si, and the highest one's 58% O and 41% Si. With the field that a long polar wave brings, the highest frequency in any direction is 1084 cm⁻¹."]}, "run_times": {"this_calculation": ["Our DFT code, B3LYP DFPT Γ-point phonons with their ground state (60 atoms, 6 k-points): 3.8 h on 32 vCPUs (Intel Xeon).", "Our DFT code, r²SCAN DFPT Γ-point phonons with their ground state, 2 runs (60 atoms): 3.3 min (6 k-points) and 4.1 min (12 k-points) on 16 vCPUs (AMD EPYC).", "Our DFT code, B3LYP single point (60 atoms, 4 k-points): 31 s on 16 vCPUs (AMD EPYC).", "Our DFT code, B3LYP DFPT permittivity and Born charges with their ground state (60 atoms, 4 k-points): 9.1 min on 32 vCPUs (AMD EPYC).", "Together these used 127 vCPU-hours."]}}